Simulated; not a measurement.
{"material": "amorphous Lu₀.₇Sn₀.₃O₁.₆₅ on GaN", "family": "amorphous insulators on GaN and silicon carbide", "design": {"channel": "GaN", "host": "Lu", "guest": "Sn", "share": 0.3, "nitrogen": 0}, "what": "one periodic stack of amorphous Lu₀.₇Sn₀.₃O₁.₆₅ and GaN(0001), with two interfaces", "formula": "Ga120Lu28Sn12H18N120O75", "method": "Quenched from the melt with the learned potential PET-MAD, and partly relaxed in r²SCAN with the channel's inner planes held. The barriers use this stack's line-up, HSE06 edges for the channel, and dielectric-dependent PBE0 edges for the vibrating glass. The channel is two mirrored halves, whose backs are capped with hydrogen and face each other across a gap.", "check_against_measurements": {"summary": "Barriers for holes were compared with 18 photoemission values from three groups, mostly of simple oxides on GaN. A change of insulator within one group's values was 0.63 eV off, against 1.03 eV for predicting no change, but among the metal oxides alone it was hardly better than predicting no change. Barriers for electrons failed the same check (1.6 eV off, no better than no change), and oxynitrides, the interface's own dipole and the other properties are unchecked.", "properties": {"barrier for holes": {"bar": "missed, with an error in a change of 0.63 eV, where 0.5 was allowed and predicting no change gives 1.03", "least_change_taken_as_resolved": "0.65 eV"}}, "failed": {"barrier for electrons": "an error in a change of 1.63 eV, against a bar of 0.50 and 1.60 for predicting no change"}}, "known_limit": "Against 12 measured cases on GaN and SiC, ten of this method's conduction edges were within about 0.8 eV, as often high as low. MgO's was about 3 eV too low, and that of an oxide of Al and Ti 1.5 eV too high. So a change in the barrier for electrons between insulators was no better than predicting none.", "caveats": ["By our own rule, a cell is partly crystallised if its cations' strongest Bragg peak is over half a perfect crystal's. Glassy ones have 0.15 to 0.4 of it, and some lie between.", "The hybrid's gaps of these glasses can miss those of real films by about 2 eV either way. Silica's is 9.9 eV against a measured 8.9 (Afanas'ev and Stesmans, 2000), and MgO's barriers on GaN are 2.3 eV for holes and 0.1 for electrons, against a measured 1.2 and 2.8 (Supardan and colleagues, 2019)."], "quench_ps": 14.1, "partly_crystallised": false, "strongest_bragg_peak_of_the_cations": 0.295, "barriers_ev": {"electrons": 0.585, "holes": 0.803}, "r2scan_gap_at_one_k_point_ev": 2.254, "largest_force_left_ev_angstrom": 0.069, "structure_from_learned_potential": {"lattice_angstrom": [[9.567, 5.524, 0.0], [-9.567, 5.524, 0.0], [0.0, 0.0, 44.732]], "sites_fractional": [["Ga", 0.0003, 0.5037, 0.626], ["Ga", 0.1641, 0.836, 0.627], ["Ga", 0.9964, 0.0055, 0.6279], ["Ga", 0.1606, 0.3351, 0.6283], ["Ga", 0.3283, 0.6698, 0.6288], ["Ga", 0.329, 0.1702, 0.6283], ["Ga", 0.4968, 0.5037, 0.6268], ["Ga", 0.6621, 0.8396, 0.6244], ["Ga", 0.4951, 0.0016, 0.6259], ["Ga", 0.6627, 0.3344, 0.6261], ["Ga", 0.8315, 0.6712, 0.6266], ["Ga", 0.8295, 0.1687, 0.6264], ["N", 0.165, 0.6711, 0.6123], ["N", 0.3305, 0.0047, 0.613], ["N", 0.1639, 0.1707, 0.6134], ["N", 0.3277, 0.5024, 0.6139], ["N", 0.4924, 0.8342, 0.6122], ["N", 0.496, 0.3359, 0.613], ["N", 0.6642, 0.671, 0.6128], ["N", 0.8316, 0.0035, 0.6121], ["N", 0.6627, 0.1671, 0.6125], ["N", 0.8309, 0.503, 0.6129], ["N", 0.9979, 0.8385, 0.6136], ["N", 0.9962, 0.3343, 0.6127], ["Ga", 0.167, 0.6675, 0.5691], ["Ga", 0.3329, 0.0009, 0.5692], ["Ga", 0.1666, 0.1674, 0.5696], ["Ga", 0.3322, 0.5004, 0.5698], ["Ga", 0.4981, 0.8329, 0.5688], ["Ga", 0.4991, 0.3333, 0.5693], ["Ga", 0.6664, 0.6668, 0.569], ["Ga", 0.8339, 0.0006, 0.5687], ["Ga", 0.6664, 0.1666, 0.5688], ["Ga", 0.8332, 0.5004, 0.5691], ["Ga", 1.0, 0.8343, 0.5694], ["Ga", 1.0, 0.3333, 0.5691], ["N", 0.0, 0.5, 0.5549], ["N", 0.1667, 0.8333, 0.5549], ["N", 0.0, 0.0, 0.5549], ["N", 0.1667, 0.3333, 0.5549], ["N", 0.3333, 0.6667, 0.5549], ["N", 0.3333, 0.1667, 0.5549], ["N", 0.5, 0.5, 0.5549], ["N", 0.6667, 0.8333, 0.5549], ["N", 0.5, 0.0, 0.5549], ["N", 0.6667, 0.3333, 0.5549], ["N", 0.8333, 0.6667, 0.5549], ["N", 0.8333, 0.1667, 0.5549], ["Ga", 0.0, 0.5, 0.5111], ["Ga", 0.1667, 0.8333, 0.5111], ["Ga", 0.0, 0.0, 0.5111], ["Ga", 0.1667, 0.3333, 0.5111], ["Ga", 0.3333, 0.6667, 0.5111], ["Ga", 0.3333, 0.1667, 0.5111], ["Ga", 0.5, 0.5, 0.5111], ["Ga", 0.6667, 0.8333, 0.5111], ["Ga", 0.5, 0.0, 0.5111], ["Ga", 0.6667, 0.3333, 0.5111], ["Ga", 0.8333, 0.6667, 0.5111], ["Ga", 0.8333, 0.1667, 0.5111], ["N", 0.1667, 0.6667, 0.4968], ["N", 0.3333, 1.0, 0.4968], ["N", 0.1667, 0.1667, 0.4968], ["N", 0.3333, 0.5, 0.4968], ["N", 0.5, 0.8333, 0.4968], ["N", 0.5, 0.3333, 0.4968], ["N", 0.6667, 0.6667, 0.4968], ["N", 0.8333, 1.0, 0.4968], ["N", 0.6667, 0.1667, 0.4968], ["N", 0.8333, 0.5, 0.4968], ["N", 0.0, 0.8333, 0.4968], ["N", 1.0, 0.3333, 0.4968], ["Ga", 0.1667, 0.6667, 0.4531], ["Ga", 0.3333, 1.0, 0.4531], ["Ga", 0.1667, 0.1667, 0.4531], ["Ga", 0.3333, 0.5, 0.4531], ["Ga", 0.5, 0.8333, 0.4531], ["Ga", 0.5, 0.3333, 0.4531], ["Ga", 0.6667, 0.6667, 0.4531], ["Ga", 0.8333, 1.0, 0.4531], ["Ga", 0.6667, 0.1667, 0.4531], ["Ga", 0.8333, 0.5, 0.4531], ["Ga", 0.0, 0.8333, 0.4531], ["Ga", 1.0, 0.3333, 0.4531], ["N", 0.0, 0.5, 0.4387], ["N", 0.1667, 0.8333, 0.4387], ["N", 0.0, 0.0, 0.4387], ["N", 0.1667, 0.3333, 0.4387], ["N", 0.3333, 0.6667, 0.4387], ["N", 0.3333, 0.1667, 0.4387], ["N", 0.5, 0.5, 0.4387], ["N", 0.6667, 0.8333, 0.4387], ["N", 0.5, 0.0, 0.4387], ["N", 0.6667, 0.3333, 0.4387], ["N", 0.8333, 0.6667, 0.4387], ["N", 0.8333, 0.1667, 0.4387], ["Ga", 0.0, 0.5, 0.395], ["Ga", 0.1667, 0.8333, 0.395], ["Ga", 0.0, 0.0, 0.395], ["Ga", 0.1667, 0.3333, 0.395], ["Ga", 0.3333, 0.6667, 0.395], ["Ga", 0.3333, 0.1667, 0.395], ["Ga", 0.5, 0.5, 0.395], ["Ga", 0.6667, 0.8333, 0.395], ["Ga", 0.5, 0.0, 0.395], ["Ga", 0.6667, 0.3333, 0.395], ["Ga", 0.8333, 0.6667, 0.395], ["Ga", 0.8333, 0.1667, 0.395], ["N", 0.1667, 0.6667, 0.3807], ["N", 0.3333, 1.0, 0.3807], ["N", 0.1667, 0.1667, 0.3807], ["N", 0.3333, 0.5, 0.3807], ["N", 0.5, 0.8333, 0.3807], ["N", 0.5, 0.3333, 0.3807], ["N", 0.6667, 0.6667, 0.3807], ["N", 0.8333, 1.0, 0.3807], ["N", 0.6667, 0.1667, 0.3807], ["N", 0.8333, 0.5, 0.3807], ["N", 0.0, 0.8333, 0.3807], ["N", 1.0, 0.3333, 0.3807], ["H", 0.3333, 1.0, 0.3579], ["H", 0.1667, 0.1667, 0.3579], ["H", 0.3333, 0.5, 0.3579], ["H", 0.5, 0.8333, 0.3579], ["H", 0.6667, 0.6667, 0.3579], ["H", 0.6667, 0.1667, 0.3579], ["H", 0.8333, 0.5, 0.3579], ["H", 0.0, 0.8333, 0.3579], ["H", 1.0, 0.3333, 0.3579], ["Ga", 0.0061, 0.5028, 0.9982], ["Ga", 0.1709, 0.8344, 0.9993], ["Ga", 0.0018, 0.002, 0.001], ["Ga", 0.1735, 0.326, 0.9984], ["Ga", 0.3354, 0.6685, 0.0018], ["Ga", 0.34, 0.1668, 0.0022], ["Ga", 0.506, 0.5037, 0.0005], ["Ga", 0.6702, 0.8354, 0.0023], ["Ga", 0.5008, 0.9989, 0.0023], ["Ga", 0.6708, 0.3385, 0.001], ["Ga", 0.8385, 0.6695, 0.9996], ["Ga", 0.8335, 0.17, 0.0012], ["N", 0.1691, 0.6678, 0.0143], ["N", 0.334, 0.9967, 0.0155], ["N", 0.1703, 0.1634, 0.0151], ["N", 0.3349, 0.4996, 0.0135], ["N", 0.5025, 0.8321, 0.0154], ["N", 0.5047, 0.3387, 0.0152], ["N", 0.6727, 0.6696, 0.0147], ["N", 0.8357, 0.0032, 0.015], ["N", 0.6666, 0.169, 0.0152], ["N", 0.841, 0.5046, 0.0141], ["N", 0.0039, 0.8354, 0.0138], ["N", 0.0079, 0.3354, 0.0124], ["Ga", 0.1664, 0.6668, 0.058], ["Ga", 0.3328, 0.999, 0.0586], ["Ga", 0.1671, 0.1665, 0.0584], ["Ga", 0.3332, 0.4994, 0.0577], ["Ga", 0.5002, 0.8331, 0.0589], ["Ga", 0.501, 0.3343, 0.0585], ["Ga", 0.6677, 0.6667, 0.0583], ["Ga", 0.834, 0.0007, 0.0585], ["Ga", 0.6667, 0.1672, 0.0585], ["Ga", 0.8349, 0.501, 0.0578], ["Ga", 0.0007, 0.8335, 0.0577], ["Ga", 0.0018, 0.3344, 0.0572], ["N", 0.0, 0.5, 0.0724], ["N", 0.1667, 0.8333, 0.0724], ["N", 0.0, 0.0, 0.0724], ["N", 0.1667, 0.3333, 0.0724], ["N", 0.3333, 0.6667, 0.0724], ["N", 0.3333, 0.1667, 0.0724], ["N", 0.5, 0.5, 0.0724], ["N", 0.6667, 0.8333, 0.0724], ["N", 0.5, 0.0, 0.0724], ["N", 0.6667, 0.3333, 0.0724], ["N", 0.8333, 0.6667, 0.0724], ["N", 0.8333, 0.1667, 0.0724], ["Ga", 0.0, 0.5, 0.1161], ["Ga", 0.1667, 0.8333, 0.1161], ["Ga", 0.0, 0.0, 0.1161], ["Ga", 0.1667, 0.3333, 0.1161], ["Ga", 0.3333, 0.6667, 0.1161], ["Ga", 0.3333, 0.1667, 0.1161], ["Ga", 0.5, 0.5, 0.1161], ["Ga", 0.6667, 0.8333, 0.1161], ["Ga", 0.5, 0.0, 0.1161], ["Ga", 0.6667, 0.3333, 0.1161], ["Ga", 0.8333, 0.6667, 0.1161], ["Ga", 0.8333, 0.1667, 0.1161], ["N", 0.1667, 0.6667, 0.1304], ["N", 0.3333, 1.0, 0.1304], ["N", 0.1667, 0.1667, 0.1304], ["N", 0.3333, 0.5, 0.1304], ["N", 0.5, 0.8333, 0.1304], ["N", 0.5, 0.3333, 0.1304], ["N", 0.6667, 0.6667, 0.1304], ["N", 0.8333, 1.0, 0.1304], ["N", 0.6667, 0.1667, 0.1304], ["N", 0.8333, 0.5, 0.1304], ["N", 0.0, 0.8333, 0.1304], ["N", 1.0, 0.3333, 0.1304], ["Ga", 0.1667, 0.6667, 0.1742], ["Ga", 0.3333, 1.0, 0.1742], ["Ga", 0.1667, 0.1667, 0.1742], ["Ga", 0.3333, 0.5, 0.1742], ["Ga", 0.5, 0.8333, 0.1742], ["Ga", 0.5, 0.3333, 0.1742], ["Ga", 0.6667, 0.6667, 0.1742], ["Ga", 0.8333, 1.0, 0.1742], ["Ga", 0.6667, 0.1667, 0.1742], ["Ga", 0.8333, 0.5, 0.1742], ["Ga", 0.0, 0.8333, 0.1742], ["Ga", 1.0, 0.3333, 0.1742], ["N", 0.0, 0.5, 0.1885], ["N", 0.1667, 0.8333, 0.1885], ["N", 0.0, 0.0, 0.1885], ["N", 0.1667, 0.3333, 0.1885], ["N", 0.3333, 0.6667, 0.1885], ["N", 0.3333, 0.1667, 0.1885], ["N", 0.5, 0.5, 0.1885], ["N", 0.6667, 0.8333, 0.1885], ["N", 0.5, 0.0, 0.1885], ["N", 0.6667, 0.3333, 0.1885], ["N", 0.8333, 0.6667, 0.1885], ["N", 0.8333, 0.1667, 0.1885], ["Ga", 0.0, 0.5, 0.2322], ["Ga", 0.1667, 0.8333, 0.2322], ["Ga", 0.0, 0.0, 0.2322], ["Ga", 0.1667, 0.3333, 0.2322], ["Ga", 0.3333, 0.6667, 0.2322], ["Ga", 0.3333, 0.1667, 0.2322], ["Ga", 0.5, 0.5, 0.2322], ["Ga", 0.6667, 0.8333, 0.2322], ["Ga", 0.5, 0.0, 0.2322], ["Ga", 0.6667, 0.3333, 0.2322], ["Ga", 0.8333, 0.6667, 0.2322], ["Ga", 0.8333, 0.1667, 0.2322], ["N", 0.1667, 0.6667, 0.2466], ["N", 0.3333, 1.0, 0.2466], ["N", 0.1667, 0.1667, 0.2466], ["N", 0.3333, 0.5, 0.2466], ["N", 0.5, 0.8333, 0.2466], ["N", 0.5, 0.3333, 0.2466], ["N", 0.6667, 0.6667, 0.2466], ["N", 0.8333, 1.0, 0.2466], ["N", 0.6667, 0.1667, 0.2466], ["N", 0.8333, 0.5, 0.2466], ["N", 0.0, 0.8333, 0.2466], ["N", 1.0, 0.3333, 0.2466], ["H", 0.3333, 1.0, 0.2694], ["H", 0.1667, 0.1667, 0.2694], ["H", 0.3333, 0.5, 0.2694], ["H", 0.5, 0.8333, 0.2694], ["H", 0.6667, 0.6667, 0.2694], ["H", 0.6667, 0.1667, 0.2694], ["H", 0.8333, 0.5, 0.2694], ["H", 0.0, 0.8333, 0.2694], ["H", 1.0, 0.3333, 0.2694], ["O", 0.292, 0.6869, 0.7862], ["O", 0.2024, 0.5359, 0.9047], ["O", 0.9662, 0.3185, 0.719], ["Sn", 0.0239, 0.9474, 0.8238], ["Lu", 0.3551, 0.0526, 0.869], ["Sn", 0.3083, 0.2028, 0.929], ["O", 0.83, 0.935, 0.81], ["O", 0.2967, 0.4893, 0.8466], ["Lu", 0.129, 0.9784, 0.6984], ["O", 0.0034, 0.5074, 0.6668], ["O", 0.6001, 0.8054, 0.8472], ["O", 0.5939, 0.211, 0.8516], ["Lu", 0.8137, 0.315, 0.7543], ["Lu", 0.8208, 0.9578, 0.8689], ["O", 0.3502, 0.8264, 0.9064], ["O", 0.9669, 0.1086, 0.7668], ["O", 0.6643, 0.3288, 0.6672], ["Lu", 0.5254, 0.2192, 0.8057], ["O", 0.3959, 0.0202, 0.7874], ["O", 0.4734, 0.2015, 0.9057], ["O", 0.6773, 0.1276, 0.7906], ["O", 0.9906, 0.0053, 0.9594], ["O", 0.1728, 0.8519, 0.6682], ["O", 0.1598, 0.6916, 0.7236], ["Lu", 0.9926, 0.6693, 0.8536], ["O", 0.4827, 0.8474, 0.7189], ["O", 0.0215, 0.6848, 0.9054], ["Lu", 0.8405, 0.4971, 0.9289], ["Lu", 0.1814, 0.1757, 0.7657], ["Lu", 0.8227, 0.8908, 0.7565], ["O", 0.4972, 0.52, 0.6678], ["O", 0.9735, 0.8561, 0.7306], ["O", 0.6774, 0.3664, 0.7784], ["Sn", 0.6746, 0.6764, 0.9332], ["O", 0.2176, 0.3058, 0.9586], ["O", 0.6713, 0.8405, 0.9596], ["Lu", 0.4983, 0.191, 0.6961], ["Lu", 0.1398, 0.5117, 0.8116], ["Lu", 0.1406, 0.5068, 0.7017], ["O", 0.1165, 0.9691, 0.7855], ["O", 0.6952, 0.353, 0.9606], ["O", 0.1607, 0.823, 0.9577], ["Lu", 0.5793, 0.3864, 0.8734], ["Sn", 0.6053, 0.957, 0.8191], ["Lu", 0.835, 0.4995, 0.6869], ["O", 0.3357, 0.9986, 0.7194], ["O", 0.4032, 0.2987, 0.7828], ["O", 0.43, 0.9161, 0.8423], ["O", 0.8395, 0.6811, 0.9573], ["O", 0.6849, 0.5364, 0.9079], ["O", 0.3262, 0.1767, 0.6699], ["O", 0.1765, 0.3195, 0.8006], ["Sn", 0.8492, 0.038, 0.9359], ["Sn", 0.3098, 0.8284, 0.6949], ["O", 0.0207, 0.5244, 0.9566], ["O", 0.5022, 0.9834, 0.9614], ["Lu", 0.4302, 0.6656, 0.7548], ["O", 0.3078, 0.6732, 0.67], ["O", 0.3024, 0.4922, 0.7262], ["O", 0.8274, 0.8563, 0.9119], ["O", 0.8197, 0.1533, 0.6679], ["Sn", 0.175, 0.6774, 0.9303], ["Sn", 0.7989, 0.2883, 0.8616], ["O", 0.1623, 0.9085, 0.846], ["Lu", 0.6845, 0.7, 0.8177], ["Sn", 0.5068, 0.844, 0.9341], ["Sn", 0.98, 0.1681, 0.6963], ["Lu", 0.6165, 0.1711, 0.9349], ["O", 0.7673, 0.0989, 0.8458], ["O", 0.3366, 0.6794, 0.9589], ["O", 0.4915, 0.5683, 0.7888], ["O", 0.7838, 0.3059, 0.9054], ["Lu", 0.6034, 0.488, 0.7584], ["Sn", 0.3759, 0.4004, 0.8182], ["O", 0.3736, 0.2318, 0.844], ["O", 0.0315, 0.6754, 0.8038], ["O", 0.1464, 0.3345, 0.6705], ["O", 0.8082, 0.4737, 0.8586], ["Lu", 0.9788, 0.699, 0.758], ["O", 0.8438, 0.5116, 0.7335], ["O", 0.9957, 0.3524, 0.8488], ["O", 0.8215, 0.6664, 0.6685], ["O", 0.5099, 0.6848, 0.911], ["O", 0.4911, 0.9999, 0.6687], ["O", 0.1541, 0.1744, 0.7182], ["O", 0.1909, 0.0324, 0.9052], ["O", 0.1859, 0.6666, 0.8473], ["Lu", 0.3306, 0.4956, 0.9343], ["O", 0.6457, 0.1453, 0.7224], ["O", 0.6463, 0.8478, 0.6656], ["O", 0.9991, 0.0229, 0.6693], ["O", 0.5173, 0.5332, 0.9595], ["O", 0.7946, 0.6926, 0.7787], ["Lu", 0.2492, 0.8337, 0.8094], ["O", 0.6271, 0.684, 0.7337], ["Sn", 0.6543, 0.0009, 0.6919], ["Lu", 0.3718, 0.698, 0.8677], ["Lu", 0.5118, 0.9954, 0.7548], ["O", 0.0336, 0.1095, 0.8462], ["O", 0.3234, 0.3501, 0.9012], ["Lu", 0.0264, 0.8661, 0.9293], ["O", 0.8056, 0.9971, 0.716], ["O", 0.569, 0.5013, 0.838], ["O", 0.6689, 0.999, 0.9115], ["O", 0.5874, 0.8647, 0.7784], ["O", 0.5018, 0.3558, 0.7204], ["O", 0.8122, 0.163, 0.9606], ["O", 0.8764, 0.7912, 0.8498], ["Lu", 0.3385, 0.3648, 0.696], ["Lu", 0.1306, 0.3038, 0.8746], ["O", 0.9592, 0.1405, 0.9003], ["Lu", 0.9383, 0.1851, 0.8072], ["Lu", 0.6634, 0.694, 0.6884], ["O", 0.9589, 0.3719, 0.7879], ["O", 0.3852, 0.1595, 0.9634]]}, "structure_after_r2scan": {"lattice_angstrom": [[9.567, 5.524, 0.0], [-9.567, 5.524, 0.0], [0.0, 0.0, 44.732]], "sites_fractional": [["Ga", 0.9998, 0.5012, 0.626], ["Ga", 0.1651, 0.8335, 0.6271], ["Ga", 0.9973, 0.0024, 0.6279], ["Ga", 0.1611, 0.3325, 0.628], ["Ga", 0.3284, 0.667, 0.6287], ["Ga", 0.3299, 0.1673, 0.6284], ["Ga", 0.4952, 0.5004, 0.6258], ["Ga", 0.6625, 0.8367, 0.6243], ["Ga", 0.4957, 0.999, 0.6261], ["Ga", 0.6629, 0.3314, 0.6257], ["Ga", 0.8304, 0.6681, 0.6269], ["Ga", 0.8305, 0.1664, 0.6264], ["N", 0.1648, 0.6684, 0.6123], ["N", 0.3313, 0.0022, 0.6129], ["N", 0.1647, 0.1682, 0.6133], ["N", 0.3266, 0.5002, 0.6133], ["N", 0.4929, 0.832, 0.6122], ["N", 0.4964, 0.3333, 0.6127], ["N", 0.6641, 0.6685, 0.6125], ["N", 0.8325, 0.001, 0.612], ["N", 0.6635, 0.1642, 0.6123], ["N", 0.8308, 0.501, 0.6127], ["N", 0.9981, 0.8352, 0.6137], ["N", 0.9964, 0.3323, 0.6126], ["Ga", 0.167, 0.6672, 0.5692], ["Ga", 0.3331, 0.0007, 0.5694], ["Ga", 0.1668, 0.1672, 0.5697], ["Ga", 0.3317, 0.5001, 0.5696], ["Ga", 0.4981, 0.8327, 0.5689], ["Ga", 0.499, 0.3329, 0.5693], ["Ga", 0.6666, 0.6667, 0.569], ["Ga", 0.8341, 0.0005, 0.5689], ["Ga", 0.6664, 0.1661, 0.5689], ["Ga", 0.8333, 0.5004, 0.5692], ["Ga", 1.0, 0.8339, 0.5697], ["Ga", 1.0, 0.3331, 0.5692], ["N", 0.0, 0.5, 0.5549], ["N", 0.1667, 0.8333, 0.5549], ["N", 0.0, 0.0, 0.5549], ["N", 0.1667, 0.3333, 0.5549], ["N", 0.3333, 0.6667, 0.5549], ["N", 0.3333, 0.1667, 0.5549], ["N", 0.5, 0.5, 0.5549], ["N", 0.6667, 0.8333, 0.5549], ["N", 0.5, 0.0, 0.5549], ["N", 0.6667, 0.3333, 0.5549], ["N", 0.8333, 0.6667, 0.5549], ["N", 0.8333, 0.1667, 0.5549], ["Ga", 0.0, 0.5, 0.5111], ["Ga", 0.1667, 0.8333, 0.5111], ["Ga", 0.0, 0.0, 0.5111], ["Ga", 0.1667, 0.3333, 0.5111], ["Ga", 0.3333, 0.6667, 0.5111], ["Ga", 0.3333, 0.1667, 0.5111], ["Ga", 0.5, 0.5, 0.5111], ["Ga", 0.6667, 0.8333, 0.5111], ["Ga", 0.5, 0.0, 0.5111], ["Ga", 0.6667, 0.3333, 0.5111], ["Ga", 0.8333, 0.6667, 0.5111], ["Ga", 0.8333, 0.1667, 0.5111], ["N", 0.1667, 0.6667, 0.4968], ["N", 0.3333, 1.0, 0.4968], ["N", 0.1667, 0.1667, 0.4968], ["N", 0.3333, 0.5, 0.4968], ["N", 0.5, 0.8333, 0.4968], ["N", 0.5, 0.3333, 0.4968], ["N", 0.6667, 0.6667, 0.4968], ["N", 0.8333, 1.0, 0.4968], ["N", 0.6667, 0.1667, 0.4968], ["N", 0.8333, 0.5, 0.4968], ["N", 0.0, 0.8333, 0.4968], ["N", 1.0, 0.3333, 0.4968], ["Ga", 0.1667, 0.6667, 0.4531], ["Ga", 0.3333, 1.0, 0.4531], ["Ga", 0.1667, 0.1667, 0.4531], ["Ga", 0.3333, 0.5, 0.4531], ["Ga", 0.5, 0.8333, 0.4531], ["Ga", 0.5, 0.3333, 0.4531], ["Ga", 0.6667, 0.6667, 0.4531], ["Ga", 0.8333, 1.0, 0.4531], ["Ga", 0.6667, 0.1667, 0.4531], ["Ga", 0.8333, 0.5, 0.4531], ["Ga", 0.0, 0.8333, 0.4531], ["Ga", 1.0, 0.3333, 0.4531], ["N", 0.0, 0.5, 0.4387], ["N", 0.1667, 0.8333, 0.4387], ["N", 0.0, 0.0, 0.4387], ["N", 0.1667, 0.3333, 0.4387], ["N", 0.3333, 0.6667, 0.4387], ["N", 0.3333, 0.1667, 0.4387], ["N", 0.5, 0.5, 0.4387], ["N", 0.6667, 0.8333, 0.4387], ["N", 0.5, 0.0, 0.4387], ["N", 0.6667, 0.3333, 0.4387], ["N", 0.8333, 0.6667, 0.4387], ["N", 0.8333, 0.1667, 0.4387], ["Ga", 0.0, 0.5, 0.395], ["Ga", 0.1667, 0.8333, 0.395], ["Ga", 0.0, 0.0, 0.395], ["Ga", 0.1667, 0.3333, 0.395], ["Ga", 0.3333, 0.6667, 0.395], ["Ga", 0.3333, 0.1667, 0.395], ["Ga", 0.5, 0.5, 0.395], ["Ga", 0.6667, 0.8333, 0.395], ["Ga", 0.5, 0.0, 0.395], ["Ga", 0.6667, 0.3333, 0.395], ["Ga", 0.8333, 0.6667, 0.395], ["Ga", 0.8333, 0.1667, 0.395], ["N", 0.1667, 0.6667, 0.3807], ["N", 0.3333, 1.0, 0.3807], ["N", 0.1667, 0.1667, 0.3807], ["N", 0.3333, 0.5, 0.3807], ["N", 0.5, 0.8333, 0.3807], ["N", 0.5, 0.3333, 0.3807], ["N", 0.6667, 0.6667, 0.3807], ["N", 0.8333, 1.0, 0.3807], ["N", 0.6667, 0.1667, 0.3807], ["N", 0.8333, 0.5, 0.3807], ["N", 0.0, 0.8333, 0.3807], ["N", 1.0, 0.3333, 0.3807], ["H", 0.3333, 1.0, 0.3579], ["H", 0.1667, 0.1667, 0.3579], ["H", 0.3333, 0.5, 0.3579], ["H", 0.5, 0.8333, 0.3579], ["H", 0.6667, 0.6667, 0.3579], ["H", 0.6667, 0.1667, 0.3579], ["H", 0.8333, 0.5, 0.3579], ["H", 0.0, 0.8333, 0.3579], ["H", 1.0, 0.3333, 0.3579], ["Ga", 0.0064, 0.5019, 0.9984], ["Ga", 0.1702, 0.8336, 0.9997], ["Ga", 0.0008, 0.0005, 0.0005], ["Ga", 0.1728, 0.3244, 0.9984], ["Ga", 0.3356, 0.6673, 0.0018], ["Ga", 0.3398, 0.1654, 0.0023], ["Ga", 0.5043, 0.5016, 0.9999], ["Ga", 0.6698, 0.8336, 0.0017], ["Ga", 0.5004, 0.9967, 0.0024], ["Ga", 0.6708, 0.3369, 0.0009], ["Ga", 0.8374, 0.6673, 0.9993], ["Ga", 0.8338, 0.1678, 0.0005], ["N", 0.1696, 0.6673, 0.0145], ["N", 0.3343, 0.9957, 0.0158], ["N", 0.1698, 0.1615, 0.0151], ["N", 0.3345, 0.4982, 0.0136], ["N", 0.503, 0.8305, 0.0156], ["N", 0.5047, 0.3376, 0.0151], ["N", 0.6715, 0.6674, 0.0144], ["N", 0.8351, 0.0012, 0.0149], ["N", 0.6672, 0.1674, 0.015], ["N", 0.8408, 0.5033, 0.0141], ["N", 0.0027, 0.8339, 0.0137], ["N", 0.0071, 0.3338, 0.0125], ["Ga", 0.1665, 0.6668, 0.058], ["Ga", 0.3328, 0.9989, 0.0587], ["Ga", 0.1668, 0.1661, 0.0583], ["Ga", 0.3332, 0.4992, 0.0576], ["Ga", 0.5003, 0.8329, 0.0588], ["Ga", 0.501, 0.3344, 0.0583], ["Ga", 0.6675, 0.6664, 0.058], ["Ga", 0.8337, 0.0004, 0.0583], ["Ga", 0.6669, 0.1671, 0.0583], ["Ga", 0.8349, 0.501, 0.0577], ["Ga", 0.0003, 0.8333, 0.0576], ["Ga", 0.0016, 0.3341, 0.057], ["N", 0.0, 0.5, 0.0724], ["N", 0.1667, 0.8333, 0.0724], ["N", 0.0, 0.0, 0.0724], ["N", 0.1667, 0.3333, 0.0724], ["N", 0.3333, 0.6667, 0.0724], ["N", 0.3333, 0.1667, 0.0724], ["N", 0.5, 0.5, 0.0724], ["N", 0.6667, 0.8333, 0.0724], ["N", 0.5, 0.0, 0.0724], ["N", 0.6667, 0.3333, 0.0724], ["N", 0.8333, 0.6667, 0.0724], ["N", 0.8333, 0.1667, 0.0724], ["Ga", 0.0, 0.5, 0.1161], ["Ga", 0.1667, 0.8333, 0.1161], ["Ga", 0.0, 0.0, 0.1161], ["Ga", 0.1667, 0.3333, 0.1161], ["Ga", 0.3333, 0.6667, 0.1161], ["Ga", 0.3333, 0.1667, 0.1161], ["Ga", 0.5, 0.5, 0.1161], ["Ga", 0.6667, 0.8333, 0.1161], ["Ga", 0.5, 0.0, 0.1161], ["Ga", 0.6667, 0.3333, 0.1161], ["Ga", 0.8333, 0.6667, 0.1161], ["Ga", 0.8333, 0.1667, 0.1161], ["N", 0.1667, 0.6667, 0.1304], ["N", 0.3333, 1.0, 0.1304], ["N", 0.1667, 0.1667, 0.1304], ["N", 0.3333, 0.5, 0.1304], ["N", 0.5, 0.8333, 0.1304], ["N", 0.5, 0.3333, 0.1304], ["N", 0.6667, 0.6667, 0.1304], ["N", 0.8333, 1.0, 0.1304], ["N", 0.6667, 0.1667, 0.1304], ["N", 0.8333, 0.5, 0.1304], ["N", 0.0, 0.8333, 0.1304], ["N", 1.0, 0.3333, 0.1304], ["Ga", 0.1667, 0.6667, 0.1742], ["Ga", 0.3333, 1.0, 0.1742], ["Ga", 0.1667, 0.1667, 0.1742], ["Ga", 0.3333, 0.5, 0.1742], ["Ga", 0.5, 0.8333, 0.1742], ["Ga", 0.5, 0.3333, 0.1742], ["Ga", 0.6667, 0.6667, 0.1742], ["Ga", 0.8333, 1.0, 0.1742], ["Ga", 0.6667, 0.1667, 0.1742], ["Ga", 0.8333, 0.5, 0.1742], ["Ga", 0.0, 0.8333, 0.1742], ["Ga", 1.0, 0.3333, 0.1742], ["N", 0.0, 0.5, 0.1885], ["N", 0.1667, 0.8333, 0.1885], ["N", 0.0, 0.0, 0.1885], ["N", 0.1667, 0.3333, 0.1885], ["N", 0.3333, 0.6667, 0.1885], ["N", 0.3333, 0.1667, 0.1885], ["N", 0.5, 0.5, 0.1885], ["N", 0.6667, 0.8333, 0.1885], ["N", 0.5, 0.0, 0.1885], ["N", 0.6667, 0.3333, 0.1885], ["N", 0.8333, 0.6667, 0.1885], ["N", 0.8333, 0.1667, 0.1885], ["Ga", 0.0, 0.5, 0.2322], ["Ga", 0.1667, 0.8333, 0.2322], ["Ga", 0.0, 0.0, 0.2322], ["Ga", 0.1667, 0.3333, 0.2322], ["Ga", 0.3333, 0.6667, 0.2322], ["Ga", 0.3333, 0.1667, 0.2322], ["Ga", 0.5, 0.5, 0.2322], ["Ga", 0.6667, 0.8333, 0.2322], ["Ga", 0.5, 0.0, 0.2322], ["Ga", 0.6667, 0.3333, 0.2322], ["Ga", 0.8333, 0.6667, 0.2322], ["Ga", 0.8333, 0.1667, 0.2322], ["N", 0.1667, 0.6667, 0.2466], ["N", 0.3333, 1.0, 0.2466], ["N", 0.1667, 0.1667, 0.2466], ["N", 0.3333, 0.5, 0.2466], ["N", 0.5, 0.8333, 0.2466], ["N", 0.5, 0.3333, 0.2466], ["N", 0.6667, 0.6667, 0.2466], ["N", 0.8333, 1.0, 0.2466], ["N", 0.6667, 0.1667, 0.2466], ["N", 0.8333, 0.5, 0.2466], ["N", 0.0, 0.8333, 0.2466], ["N", 1.0, 0.3333, 0.2466], ["H", 0.3333, 1.0, 0.2694], ["H", 0.1667, 0.1667, 0.2694], ["H", 0.3333, 0.5, 0.2694], ["H", 0.5, 0.8333, 0.2694], ["H", 0.6667, 0.6667, 0.2694], ["H", 0.6667, 0.1667, 0.2694], ["H", 0.8333, 0.5, 0.2694], ["H", 0.0, 0.8333, 0.2694], ["H", 1.0, 0.3333, 0.2694], ["O", 0.2715, 0.6636, 0.7854], ["O", 0.209, 0.5519, 0.9052], ["O", 0.9739, 0.309, 0.7187], ["Sn", 0.018, 0.9011, 0.8204], ["Lu", 0.3536, 0.0314, 0.8712], ["Sn", 0.3113, 0.1991, 0.9293], ["O", 0.8335, 0.9002, 0.806], ["O", 0.3082, 0.4754, 0.8473], ["Lu", 0.1307, 0.9683, 0.6992], ["O", 0.9988, 0.5016, 0.6667], ["O", 0.5982, 0.7862, 0.8449], ["O", 0.5993, 0.1912, 0.8525], ["Lu", 0.8272, 0.3023, 0.7539], ["Lu", 0.8189, 0.928, 0.8669], ["O", 0.3526, 0.8342, 0.9071], ["O", 0.9692, 0.0906, 0.7658], ["O", 0.6655, 0.3204, 0.6664], ["Lu", 0.5345, 0.2187, 0.8075], ["O", 0.4318, 0.0051, 0.7945], ["O", 0.4744, 0.1953, 0.9062], ["O", 0.7096, 0.1128, 0.7892], ["O", 0.9867, 0.9995, 0.9591], ["O", 0.1776, 0.8478, 0.6681], ["O", 0.1616, 0.6882, 0.723], ["Lu", 0.9915, 0.6536, 0.8562], ["O", 0.4863, 0.843, 0.7191], ["O", 0.0205, 0.6814, 0.9062], ["Lu", 0.8428, 0.4898, 0.9291], ["Lu", 0.1822, 0.1586, 0.7664], ["Lu", 0.8154, 0.8706, 0.7555], ["O", 0.4878, 0.512, 0.6664], ["O", 0.9752, 0.8434, 0.7312], ["O", 0.6636, 0.327, 0.773], ["Sn", 0.6697, 0.6649, 0.9328], ["O", 0.2129, 0.3015, 0.9589], ["O", 0.6685, 0.832, 0.9592], ["Lu", 0.5033, 0.1861, 0.6964], ["Lu", 0.1482, 0.4818, 0.8132], ["Lu", 0.1402, 0.5021, 0.7011], ["O", 0.1519, 0.971, 0.7865], ["O", 0.6964, 0.3482, 0.9606], ["O", 0.1593, 0.8248, 0.9583], ["Lu", 0.5897, 0.3714, 0.873], ["Sn", 0.5927, 0.9435, 0.8194], ["Lu", 0.8304, 0.4921, 0.6876], ["O", 0.3398, 0.9958, 0.7199], ["O", 0.4053, 0.2826, 0.7823], ["O", 0.4223, 0.8883, 0.8457], ["O", 0.8352, 0.6723, 0.9571], ["O", 0.6863, 0.5284, 0.9069], ["O", 0.3315, 0.1716, 0.6697], ["O", 0.1766, 0.2942, 0.8032], ["Sn", 0.8477, 0.0318, 0.9343], ["Sn", 0.315, 0.8251, 0.6953], ["O", 0.0232, 0.5256, 0.9571], ["O", 0.5022, 0.9775, 0.9618], ["Lu", 0.4246, 0.654, 0.7553], ["O", 0.3079, 0.6689, 0.6697], ["O", 0.3033, 0.4882, 0.7248], ["O", 0.8223, 0.8439, 0.9119], ["O", 0.8243, 0.1451, 0.6676], ["Sn", 0.1787, 0.6831, 0.9314], ["Sn", 0.8074, 0.2638, 0.8634], ["O", 0.1635, 0.8925, 0.8487], ["Lu", 0.6812, 0.6772, 0.8165], ["Sn", 0.5064, 0.8385, 0.9341], ["Sn", 0.9839, 0.1582, 0.6962], ["Lu", 0.6162, 0.1636, 0.9355], ["O", 0.7628, 0.0726, 0.8456], ["O", 0.3373, 0.6775, 0.9593], ["O", 0.4834, 0.5511, 0.7889], ["O", 0.7848, 0.2953, 0.9062], ["Lu", 0.6013, 0.471, 0.7582], ["Sn", 0.3798, 0.3826, 0.8183], ["O", 0.3672, 0.2196, 0.8468], ["O", 0.0194, 0.7086, 0.8063], ["O", 0.1476, 0.3281, 0.67], ["O", 0.8179, 0.4502, 0.8586], ["Lu", 0.9834, 0.6883, 0.7573], ["O", 0.8572, 0.4987, 0.7337], ["O", 0.0012, 0.3179, 0.8494], ["O", 0.8136, 0.6572, 0.6685], ["O", 0.5074, 0.6778, 0.9106], ["O", 0.4942, 0.9944, 0.6687], ["O", 0.1592, 0.1654, 0.7179], ["O", 0.1892, 0.03, 0.9054], ["O", 0.1764, 0.6421, 0.8452], ["Lu", 0.3209, 0.4872, 0.9331], ["O", 0.6548, 0.1407, 0.721], ["O", 0.6464, 0.8403, 0.6653], ["O", 0.004, 0.0153, 0.6692], ["O", 0.5105, 0.5234, 0.9587], ["O", 0.7853, 0.6647, 0.7761], ["Lu", 0.2493, 0.8183, 0.8105], ["O", 0.6214, 0.6738, 0.734], ["Sn", 0.6585, 0.9949, 0.6916], ["Lu", 0.3662, 0.6824, 0.8684], ["Lu", 0.5299, 0.9959, 0.7555], ["O", 0.0221, 0.064, 0.8433], ["O", 0.3168, 0.3401, 0.9015], ["Lu", 0.023, 0.8625, 0.9291], ["O", 0.8081, 0.9868, 0.7154], ["O", 0.5853, 0.4595, 0.831], ["O", 0.6667, 0.9947, 0.9119], ["O", 0.578, 0.8477, 0.7789], ["O", 0.516, 0.3632, 0.7173], ["O", 0.8149, 0.1578, 0.9599], ["O", 0.8644, 0.761, 0.8504], ["Lu", 0.338, 0.3566, 0.6958], ["Lu", 0.1369, 0.2489, 0.8693], ["O", 0.9586, 0.1207, 0.8979], ["Lu", 0.9276, 0.1559, 0.8063], ["Lu", 0.6512, 0.68, 0.6885], ["O", 0.9669, 0.3609, 0.7891], ["O", 0.3856, 0.1562, 0.9638]]}, "definitions": "The barrier for holes is the channel's valence edge less the insulator's, and that for electrons is the insulator's conduction edge less the channel's. By our own rule, the glass's valence edge passes over one filled level for every 20 anions, which in oxides usually puts it 0.2 to 0.7 eV under the highest, and with nitrogen can put it further. Its conduction edge passes over up to as many empty levels that are spread over fewer than ten atoms.", "run_times": ["r²SCAN and HSE06 on the channel's crystal (4 atoms): 11 s on 16 vCPUs (Intel Xeon).", "melt, quench and vibrations of the glass with PET-MAD, 6 runs (106 atoms): 995 to 1,423 s each on 4 vCPUs (Intel Xeon).", "r²SCAN relaxation of the glass in the DFT code, 6 runs (106 atoms): 436 to 1,672 s each on 16 vCPUs (AMD EPYC, Intel Xeon).", "levels of the glass in the DFT code, once with HSE06 and twice with dielectric-dependent PBE0, 6 runs (106 atoms): 531 to 968 s each on 16 vCPUs (AMD EPYC, Intel Xeon).", "melt and quench of the insulator on the channel with PET-MAD, 10 runs (283 atoms): 881 to 1,497 s each on 16 vCPUs (AMD EPYC).", "r²SCAN relaxation of the stack in the DFT code, 10 runs (373 atoms): 369 to 1,228 s each on 16 vCPUs (AMD EPYC, Intel Xeon)."]}